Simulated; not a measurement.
{"formula": "Cs2CdMnCl6", "space_group": "Fm-3m", "property": "magnetic ground state among collinear orders", "method": {"name": "r²SCAN+U+rVV10 (U = 1.7 eV on Mn)", "program": "dft", "known_error": "On oxides and halides with a U in our tests, it told rightly whether a magnet has a net moment or is an antiferromagnet in 158 of 184, missed measured ordered moments by 0.3 μB on average, and gave an order to 10 of 11 that really have none. Its competing phases and elements may have used any of our builds. Put on one zero, their energies agreed within 0.13 meV per atom in nine of ten, but about one magnetic run in fifty ended in another state."}, "notes": ["The moments are spins alone, and a site's is that within a sphere whose radius is about 0.4 of its atom's shortest bond.", "In our tests on five chlorides and bromides, the gap in r²SCAN with a U was up to 1.5 eV too narrow."], "caution": "Some of these results are doubtful; see the notes after them.", "values": {"magnetic_order": "antiferromagnetic", "kind_of_order_is_decided_in_this_method": true, "net_moment_μB_per_formula_unit": 0.0, "site_moments_μB": {"Mn": [4.48, -4.48]}, "list_of_orders": [{"order": "the ground state's order (spins opposed in 2/3 of the Mn–Mn pairs at 7.28 Å)", "energy_meV_per_magnetic_atom": -8.0}, {"order": "spins opposed in half of the Mn–Mn pairs at 7.28 Å", "energy_meV_per_magnetic_atom": -5.7}, {"order": "parallel spins", "energy_meV_per_magnetic_atom": 0}]}, "structure": {"cell": {"a": 10.301}, "sites": [["Cs", "8c", 0.25, 0.25, 0.25], ["Cd", "4a", 0, 0, 0], ["Mn", "4b", 0.5, 0.5, 0.5], ["Cl", "24e", 0.2542, 0, 0]], "relaxed_in": "r²SCAN+U+rVV10 (U = 1.7 eV on Mn)", "starting_structure": "a calculated one from the Alexandria database"}, "ground_state": {"method": "r²SCAN+U+rVV10", "program": "dft", "energy_above_hull_meV_per_atom": 2}, "notes_on_the_results": {"notes": ["By their coarse meshes of k-points, the list's energies can be several meV off.", "Spins are opposed in 2/3 of the Mn–Mn pairs at 7.28 Å and in none at 10.30 Å. The spins form alternating (100) layers, 5.2 Å apart. With its spins parallel, the net moment is 5.00 μB per formula unit, which counts the spin outside the spheres too.", "This is the lowest state found from three collinear starts. The list's distances and energies, per Mn, are from rougher runs with fewer k-points, on the structure relaxed from parallel spins. With the full k-points, and relaxed only where that promised a gain, this state lies 7.9 meV per Mn below parallel spins. Relaxing this order promised next to no gain, so its structure is the one to which the parallel start relaxed."]}}